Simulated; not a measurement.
{"formula": "SrAu2Zn3", "space_group": "P6/mmm", "property": "Bader charges", "method": {"name": "r²SCAN, with Bader's analysis of the density", "program": "our DFT code", "known_error": "In our tests on over 100 crystals, our DFT code's and VASP's mean charges of an element differed by 0.01 e in the median, and by about 0.3 e at most, in perchlorates, where our DFT code's match a calculation with all the electrons."}, "notes": ["A Bader charge is not an oxidation state: in a salt it's usually smaller, and in an alloy it also counts how the atoms share the space.", "Our own script averages the atoms' charges, and gives any maximum of the density on a bond between two like atoms of a non-metal or metalloid to those atoms.", "Electrons between the atoms, as in an electride, count as an atom's unless the density has a maximum there.", "The values leave out spin–orbit coupling."], "values": {"mean_charges_e": {"Sr": 1.39, "Au": -0.91, "Zn": 0.14}, "mean_basin_volumes_Å3": {"Sr": 18.7, "Au": 23.6, "Zn": 16.9}}, "structure": {"cell": {"a": 5.572, "c": 4.337}, "sites": [["Sr", "1a", 0, 0, 0], ["Au", "2c", "1/3", "2/3", 0], ["Zn", "3g", 0.5, 0, 0.5]], "relaxed_in": "r²SCAN", "starting_structure": "a calculated one from the Alexandria database"}, "ground_state": {"method": "r²SCAN", "program": "our DFT code", "energy_above_hull_meV_per_atom": 31, "magnetic_order": "none"}, "run_times": {"this_property": ["Our DFT code, r²SCAN single point with Bader charges (6 atoms, 972 k-points): 19 s on 4 vCPUs (AMD EPYC)."]}}